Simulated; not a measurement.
{"step": "SiClOCH(CH3)2* → CH3CH(CH3)O* + SiCl*", "face": "C54-TiSi₂(131)", "about": "Part of a network of reactions for the thermal atomic layer deposition of TiSi2 on itself. The slab was cut from the crystal at rev-vdW-DF2's lattice (a = 4.805, b = 8.267, c = 8.541 Å), and is 7.5 Å thick, with its lowest 50% of atoms held and Si and Ti outermost. In rev-vdW-DF2 its surface energy is 10% above that of the lowest face that was tried, (111), at chemical potentials midway between those of the film's equilibria with its two neighbouring solids. In rev-vdW-DF2's tests of this slab with Cl, CO and an adatom, a finer k-mesh than the energies' moved an energy of adsorption by up to 0.01 eV (0.8%), a wider cell (where the site was the same) by 0.008 eV (0.5%), and more held layers by 0.01 eV (0.7%), where the percentages are of those energies' mean size. By rev-vdW-DF2's static energies this ending would take up more Si even at the film's Si-poor limit, so a lone fragment here binds to a face that would probably be partly covered. The film is taken to be this form of the crystal, though it may grow in another, or be amorphous.", "method": "Plane-wave PAW DFT in our DFT code. rev-vdW-DF2 made the structures and vibrations, from starts that learned potentials proposed, and r²SCAN+rVV10, optB88-vdW and RPBE are single points on those structures. optB88-vdW is close kin to rev-vdW-DF2, so their agreement shows little, and RPBE has no dispersion, so it binds large fragments too weakly. A star marks what is adsorbed. Each fragment is alone in its cell on a clean face, where a film that grows is crowded and rough. Energies are electronic, with no zero-point energy unless they say so. The slab is Ti24Si48, with its lowest 36 atoms held, in a cell of 1.11 nm² by 25 Å, with a dipole correction. Its k-mesh is 2×2 shifted for structures and 3×3 shifted for energies, which are extrapolated from a Gaussian smearing of 0.2 eV. Each energy had a search for lower electronic states. rev-vdW-DF2's also tested for a magnet, and the other methods have spin only where it found one. Wavenumbers are with the slab held still, so by the reduced mass the stretch of a bond to one of its atoms is too low, by up to about half where that atom is much the lighter. Reactants and products are each at their lowest found, and apart, from runs that aren't among those timed here. Atoms count as bonded within 1.22 times the sum of their covalent radii plus 0.1 Å, and hollows of different stacking aren't told apart.", "search": "The learned potential PET-MAD began 18 scans and 40 guesses with the bonds half made, and refined the lowest, which it also tried at 24 other places. Another learned potential climbed from 32 copies of the lowest tops. DFT tried 4 of the lowest paths, and a lower one may exist. Moves between sites and conformers are taken to be faster than the step. One calculator jumped between all these structures, which is the likely cause of any warning on its trajectory's energy.", "known_errors": ["Against 15 barriers of small molecules on Ru, Rh, Ir and NiAl, derived from measurements (three are those of functionals that match molecular beams, one of them RPBE), the mean absolute error was 0.41 eV (46% of the mean size) in rev-vdW-DF2, 0.50 (55%) in r²SCAN+rVV10, 0.35 (39%) in optB88-vdW and 0.16 (18%) in RPBE. On average rev-vdW-DF2 put the 7 from the gas 0.56 eV (77%) too low, the 5 splittings on the surface 0.29 eV (31%) too low and the 3 recombinations 0.28 eV (22%) too high. In rev-vdW-DF2, 29 differences between them of over 0.2 eV (0.87 on average) were 58% off, and 86% had the right sign. So rev-vdW-DF2 missed our pass mark (0.2 eV and 25%, with differences under 50% off and 85% right in sign). RPBE met it. Trends between faces are barely tested. No measured case had a halogen, a precursor or a large ligand, or was on Mo or a silicide.", "A random 162 steps were searched again on PET-MAD alone, about three times as hard and from another seed. In rev-vdW-DF2 its top was over 0.1 eV lower (about 14% of a typical barrier) in 24, and that much higher in 11. Only 10 of the lower ones were converged saddles that lead to the products, and those were at most 0.5 eV lower.", "As a test of the program alone, VASP made r²SCAN+rVV10 single points on the same structures for 1099 steps of smaller fragments without spin. Its barriers differed from our DFT code's by a mean 0.004 eV (0.6% of their mean size), and by at most 0.03."], "outcome": "The top is a saddle that was converged on DFT's forces, with a negative curvature along its mode. DFT relaxations from its two sides gave the structures before and after it. Those could stop at 0.05 eV/Å, so either may be a shelf and no true minimum.", "top_above_the_reactants_eV": {"rev-vdW-DF2": 0.42, "r²SCAN+rVV10": 0.52, "optB88-vdW": 0.41, "RPBE": 0.38, "range": "0.14 eV, 32% of their mean size (0.11 eV without RPBE)"}, "reaction_energy_eV": {"rev-vdW-DF2": 0.03, "r²SCAN+rVV10": 0.11, "optB88-vdW": 0.0, "RPBE": -0.25, "range": "0.36 eV, of values near zero (0.11 eV without RPBE)", "signs": "differ, but only by RPBE's"}, "rates": {"about": "By transition-state theory, at kT/h over the highest in free energy of the top and the two sides, with no tunnelling, diffusion or count of equivalent paths. Where two fragments meet, a constant is per site, and is to be multiplied by both coverages. The adsorbate's atoms vibrate harmonically on a rigid slab, with imaginary modes and those under 50 cm⁻¹ raised to that, which understates the entropy of what is loosely bound.", "°C": [200, 300, 400], "forward": {"rev-vdW-DF2_zero_point_change_to_the_top_eV": -0.02, "rev-vdW-DF2_prefactor_over_the_top_at_300_°C_per_s": "5.7e+12", "log10_rate_constant_per_s": {"rev-vdW-DF2": [8.5, 9.3, 9.8], "r²SCAN+rVV10": [7.5, 8.4, 9.1], "optB88-vdW": [8.6, 9.3, 9.9], "RPBE": [8.9, 9.6, 10.1], "range": [1.4, 1.2, 1.0], "range_without_RPBE": [1.1, 0.9, 0.8]}}, "backward": {"rev-vdW-DF2_zero_point_change_to_the_top_eV": -0.01, "rev-vdW-DF2_prefactor_over_the_top_at_300_°C_per_s": "1.4e+12", "log10_rate_constant_per_s": {"rev-vdW-DF2": [8.0, 8.8, 9.3], "r²SCAN+rVV10": [7.9, 8.7, 9.2], "optB88-vdW": [7.9, 8.7, 9.2], "RPBE": [5.5, 6.7, 7.5], "range": [2.5, 2.1, 1.8], "range_without_RPBE": [0.1, 0.1, 0.1]}}}, "in_rev-vdW-DF2": {"apart": {"SiClOCH(CH3)2*": "O to 1 Ti; Si to 3 Si and 2 Ti; Cl to 1 Ti", "CH3CH(CH3)O*": "O to 1 Ti", "SiCl*": "Si to 3 Si and 2 Ti"}, "along_the_path": {"before": {"eV_against_the_top_on_the_structures_mesh": -0.41, "parting_O11–Si12_Å": 1.75, "bonded": "O to 1 Ti; Si to 3 Si and 2 Ti; Cl to 1 Ti"}, "top": {"eV_against_the_top_on_the_structures_mesh": 0.0, "parting_O11–Si12_Å": 2.37, "bonded": "O to 1 Ti; Si to 3 Si and 2 Ti; Cl to 1 Ti"}, "after": {"eV_against_the_top_on_the_structures_mesh": -0.27, "parting_O11–Si12_Å": 3.17, "bonded": "O to 1 Ti; Si to 3 Si and 2 Ti"}}, "at_the_top": {"bonds_to_the_slab_Å": {"O11–Ti(s)": [1.88], "Si12–Si(s)": [2.31, 2.34, 2.46], "Si12–Ti(s)": [2.72, 2.73], "Cl13–Ti(s)": [2.85]}, "own_bonds_Å": {"C1–C5": 1.52, "C5–C7": 1.52, "C5–O11": 1.44, "Si12–Cl13": 2.16}, "bader_charge_e": -0.86, "bader_charges_e": {"C1": 0.03, "C5": 0.5, "C7": 0.02, "O11": -1.14, "Si12": 0.45, "Cl13": -0.73}, "work_function_eV": {"clean": 4.38, "with_it": 4.12}, "d_band_centre_of_the_bonded_atoms_when_clean_eV": 0.95, "largest_move_of_a_slab_atom_Å": 0.23, "wavenumbers_cm-1": "171i 36 58 65 71 99 129 182 198 230 259 299 326 406 420 455 495 832 905 916 940 1093 1115 1150 1308 1318 1346 1363 1424 1429 1437 1451 2901 2934 2937 3003 3009 3017 3021", "structure_Å": "C1 0.00 0.00 3.67; H2 -0.50 0.96 3.49; H3 0.91 -0.04 3.05; H4 0.29 -0.06 4.73; C5 -0.92 -1.16 3.30; H6 -1.84 -1.10 3.90; C7 -0.27 -2.52 3.49; H8 -0.94 -3.33 3.17; H9 0.66 -2.59 2.91; H10 -0.03 -2.67 4.56; O11 -1.31 -1.00 1.93; Si12 -3.37 -1.59 0.92; Cl13 -3.94 -2.85 2.59; Ti(s) -0.89 -0.79 0.11; Si(s) -2.28 -2.83 -0.75; Si(s) -5.29 -1.56 -0.62; Si(s) -3.56 0.52 0.01; Ti(s) -4.49 -3.89 -0.01"}}, "run_times": ["a search for a fragment's poses with the learned potential PET-MAD (85 atoms): 544 s on 16 vCPUs (Intel Xeon).", "a search for a step's saddles with the learned potential PET-MAD (85 atoms): 717 s on 16 vCPUs (Intel Xeon).", "rev-vdW-DF2 search for a saddle and its ends in our DFT code, with the learned potential PET-MAD choosing the steps, 2 runs (85 atoms): 321 to 504 s each on 16 vCPUs (AMD EPYC, Intel Xeon).", "rev-vdW-DF2 relaxation of a slab in our DFT code (72 atoms): 31 s on 16 vCPUs (AMD EPYC).", "rev-vdW-DF2 single point on a slab in our DFT code, with a search for lower electronic states, 3 runs (72 to 85 atoms): 14 to 344 s each on 16 vCPUs (AMD EPYC).", "r²SCAN+rVV10 single point on a slab in our DFT code, with a search for lower electronic states, 2 runs (72 to 85 atoms): 87 to 104 s each on 16 vCPUs (AMD EPYC).", "optB88-vdW single point on a slab in our DFT code, with a search for lower electronic states, 2 runs (72 to 85 atoms): 31 to 76 s each on 16 vCPUs (AMD EPYC, Intel Xeon).", "RPBE single point on a slab in our DFT code, with a search for lower electronic states, 2 runs (72 to 85 atoms): 40 to 42 s each on 16 vCPUs (AMD EPYC, Intel Xeon).", "searches for saddles and their ends with a learned potential, and not DFT (85 atoms): 21 s on one shared H100.", "rev-vdW-DF2 force constants of an adsorbate by finite differences in our DFT code, 3 runs (85 atoms): 390 to 946 s each on 16 vCPUs (Intel Xeon)."]}